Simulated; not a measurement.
{"formula": "La3MgIr", "space_group": "P-1", "property": "electric field gradients and quadrupole couplings", "method": {"name": "r²SCAN", "program": "dft", "known_error": "These runs use's own PAW data, which differ from the ground state's."}, "notes": ["The gradients are for atoms at rest. Vzz is the tensor's principal value of largest size. A coupling is the size of eQVzz/h, for the isotope's tabulated quadrupole moment Q (Stone, IAEA, INDC(NDS)-0833, 2021). A site's number counts its element's sites in the structure's order.", "Spin–orbit coupling is left out, which can move the gradients at and beside Ir. In our tests it moved some heavy elements' by next to nothing, and Bi's in Bi₂Se₃ by over half.", "At La1, La2, La3 and Mg, a coarser mesh of k-points may change the gradient by up to a quarter, or by 0.04 × 10²¹ V/m² where it is small."], "caution": "Some of these results are doubtful; see the notes after them.", "structure": {"cell": {"a": 6.065, "b": 6.963, "c": 8.888, "alpha": 100.79, "beta": 104.04, "gamma": 114.58}, "sites": [["La", "2i", 0.0705, 0.1755, 0.3145], ["La", "2i", 0.2798, 0.8202, 0.0917], ["La", "2i", 0.3564, 0.456, 0.764], ["Mg", "2i", 0.3194, 0.7586, 0.4771], ["Ir", "2i", 0.2403, 0.1729, 0.9792]], "relaxed_in": "r²SCAN", "starting_structure": "a calculated one from the Open Quantum Materials Database"}, "values": {"sites": {"La1": {"Vzz_1e21_V_per_m2": 5.33, "asymmetry": 0.55, "isotope": "139La", "quadrupole_coupling_size_MHz": 26.5, "highest_NQR_line_MHz": 5.51}, "La2": {"Vzz_1e21_V_per_m2": -11.7, "asymmetry": 0.86, "isotope": "139La", "quadrupole_coupling_size_MHz": 58.3, "highest_NQR_line_MHz": 11.5}, "La3": {"Vzz_1e21_V_per_m2": -8.58, "asymmetry": 0.83, "isotope": "139La", "quadrupole_coupling_size_MHz": 42.8, "highest_NQR_line_MHz": 8.49}, "Mg": {"Vzz_1e21_V_per_m2": -0.29, "asymmetry": 0.77, "isotope": "25Mg", "quadrupole_coupling_size_MHz": 1.4, "highest_NQR_line_MHz": 0.384}, "Ir": {"Vzz_1e21_V_per_m2": 27.2, "asymmetry": 0.85, "Vzz_axis": "towards a neighbouring La", "isotope": "191Ir", "quadrupole_coupling_size_MHz": 537, "highest_NQR_line_MHz": 299}}}, "ground_state": {"method": "r²SCAN", "program": "dft", "energy_above_hull_meV_per_atom": 55, "magnetic_order": "none"}, "notes_on_the_results": {"notes": ["By Löwdin's projections in the DFT code, Ir's d orbitals hold 8.03 electrons, and dxy + dx²−y² − (dxz + dyz)/2 − dz² is +0.07, with z along the axis of Vzz. These counts move charge from anions to cations, so they compare only between sites with like neighbours, and to about 0.03 electron. A positive imbalance makes Vzz more positive, but uneven p orbitals, which aren't counted, often outweigh it.", "The gradient at Ir is less sure than the known error says.", "Where the asymmetry is near 1, Vzz's sign and axis say little."]}, "run_times": {"this_property": ["r²SCAN single point with electric field gradients (10 atoms, 1,344 k-points): 3.6 min on 16 vCPUs (Intel Xeon).", "r²SCAN single point with electric field gradients on a coarser k-mesh as a check (10 atoms, 693 k-points): 65 s on 16 vCPUs (Intel Xeon).", "r²SCAN single point (10 atoms, 280 k-points): 27 s on 16 vCPUs (AMD EPYC).", "Together these used 82 vCPU-minutes."]}}